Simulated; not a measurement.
{"formula": "CaMg3Zn3", "space_group": "P2_1/m", "property": "orbital make-up of the electronic states", "method": {"name": "r²SCAN, with Löwdin's projections of the states", "program": "our DFT code", "known_error": "In our tests on 61 crystals, our DFT code and VASP agreed within 0.05 eV on a centre and 1 point on a share nine times in ten, but another choice of orbitals often changes a share by 10 to 60% of itself, and typically moves a centre by 0.1 eV, or by 0.3 for an early metal's d and 0.7 for a metal's p."}, "notes": ["Our DFT code projects the states on free atoms' orbitals, made orthogonal by Löwdin's method, and our own script averages over energy, so counts and shares are approximate.", "A shell's centre is the mean energy of the middle 80% of its filled states, over all its element's atoms, and its marks are the means around their 10% and 90% points. Its count includes its share of the bonds, so a formally empty shell has one too.", "In our tests against measurement (in arXiv:1505.05245 and arXiv:2007.11150), r²SCAN put the d states of Zn and Cd 1.6 to 3.2 eV too high.", "Energies are from the Fermi level, and states are counted down to −17 eV. A shell may have gaps between its marks, so its centre is a mean and needn't be a level. Weight in a distant band can pull a mark far out, and the centre too.", "Densities of states are of both spins, and are converged to about 5%, except beside narrow peaks and in dips. Those at the Fermi level are averaged over about 0.1 eV, so beside a steep edge they take in its tail.", "The empty d shell of Ca is projected on for the shares, and not for the counts.", "The d shell of Ca is wide enough to take in part of the neighbours' states, so its weight at the Fermi level can be too high."], "caution": "Some of these results are doubtful; see the notes after them.", "values": {"filled_shells": {"Zn 3d": {"electrons_per_atom": 10.0, "centre_eV": -7.69, "lower_mark_eV": -8.3, "upper_mark_eV": -7.3}}, "states_at_the_fermi_level_per_eV_per_atom": 0.4, "mean_states_per_eV_per_atom_in_ranges_from_the_fermi_level": {"−1.5 to 0 eV": 0.4, "−0.3 to 0 eV": 0.39, "0 to 0.3 eV": 0.4, "0 to 1.5 eV": 0.38}, "shares_at_the_fermi_level_percent": {"Ca 3d": 28, "Zn 3d": 1, "the rest": 71}, "states_at_the_fermi_level_per_eV_per_atom_of_its_element": {"Ca 3d": 0.78, "Zn 3d": 0.005}}, "structure": {"cell": {"a": 7.947, "b": 4.34, "c": 8.909, "beta": 102.17}, "sites": [["Ca", "2e", 0.1135, 0.25, 0.3756], ["Mg", "2e", 0.2395, 0.25, 0.7985], ["Mg", "2e", 0.597, 0.25, 0.392], ["Mg", "2e", 0.8986, 0.25, 0.9355], ["Zn", "2e", 0.3186, 0.25, 0.1272], ["Zn", "2e", 0.6149, 0.25, 0.7054], ["Zn", "2e", 0.5864, 0.25, 0.0107]], "relaxed_in": "r²SCAN", "starting_structure": "a calculated one from the Alexandria database"}, "ground_state": {"method": "r²SCAN", "program": "our DFT code", "energy_above_hull_meV_per_atom": 90, "magnetic_order": "none"}, "notes_on_the_results": {"notes": ["Within 1.5 eV of the Fermi level the density of states, per eV and atom and averaged over about 0.1 eV, is highest (0.43) at −0.85 eV. Within 1.5 eV of the Fermi level it is lowest (0.34) at +0.55 eV.", "The rest of the states lies in shells that aren't named, such as most elements' outer s, or in no orbital, as between the atoms. At the Fermi level it is so large that the named shells are a poor description. Most metals' empty p shells aren't projected on, so their neighbours' counts and shares take in part of that weight."]}, "run_times": {"this_property": ["Our DFT code, r²SCAN single point with density of states, 2 runs (14 atoms, 160 k-points, 1,080-point k-mesh for the density of states): 81 to 85 s each on 16 vCPUs (Intel Xeon).", "Of these, the runs added for the analysis of the shells (methods run: r²SCAN) used 22 vCPU-minutes.", "Of these, the runs added for the analysis of the Fermi level (methods run: r²SCAN) used 23 vCPU-minutes.", "A calculation may also rest on runs that weren't added for it."]}}